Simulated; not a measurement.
{"formula": "Zr2Co2In", "space_group": "P4/mbm", "property": "dilute substitutional solute", "of": {"solute": "Al"}, "method": {"name": "r²SCAN supercell, relaxed in a fixed cell and corrected for its strain", "program": "dft", "known_error": "In pure non-magnetic metals, plain r²SCAN missed 22 measured heats of solution by 0.13 eV on average and up to 0.5, 32 changes of volume by 0.6 Å³ and up to 3.8, with transition metals' the worst, and 18 bindings with a vacancy by 0.07 eV and up to 0.2, and all three heats at saturation were 0.3 to 0.7 eV too high; no compound was checked; no magnet was checked in this functional."}, "notes": ["One atom of Al took the place of one of Co or In or Zr in an antiferromagnetic supercell of 60 atoms that repeats every 10.2 Å, and the atoms were relaxed in the fixed cell. Each of three unlike sites was calculated.", "The remaining notes are on the crystal's structure and ground state.", "r²SCAN puts the magnetic metals Cr, Fe and Co too low in energy beside many of their compounds, so one that has been made can seem unstable, most of all where that element is among its competing phases.", "r²SCAN can give a metal moments that are too large, or that the real one lacks, and can choose the wrong order."], "structure": {"cell": {"a": 7.23, "c": 3.336}, "sites": [["Zr", "4g", 0.1738, 0.6738, 0], ["Co", "4h", 0.3826, 0.8826, 0.5], ["In", "2b", 0, 0, 0.5]], "relaxed_in": "r²SCAN", "starting_structure": "a calculated one from the Materials Project"}, "values": {"replaces": "Co", "heat_of_solution_from_its_element_eV": -0.55, "chemical_potential_of_the_replaced_atom_for_that_heat_from_its_element_eV": -0.11, "heat_of_solution_at_saturation_eV": 0.75, "change_of_volume_Å3_per_solute_atom": 6.0}, "ground_state": {"method": "r²SCAN", "program": "dft", "energy_above_hull_meV_per_atom": 1, "magnetic_order": "antiferromagnetic"}, "notes_on_the_results": {"notes": ["Its heat of solution on Co is −0.55 eV, counted from fcc Al (space group Fm-3m), so dissolving it gives off heat. That is for the growth of the host that favours the solute most, with a chemical potential, counted from the element at 0 K, of −0.11 eV for Co, in equilibrium with solid ZrCo from the Materials Project, solid Co₂ZrIn from the Materials Project and solid Zr₅Co₂In₄ (structure by analogy). The heat would be −0.53 eV on In and 0.50 eV on Zr, in the growth that favours each. At saturation the heat on Co is 0.75 eV, with chemical potentials, counted from the elements at 0 K, of −1.31 eV for Al and −0.11 eV for Co, in equilibrium with solid ZrCo from the Materials Project, solid Co₂ZrIn from the Materials Project, solid Zr₅Co₂In₄ (structure by analogy) and solid Co₂ZrAl from the Materials Project. That heat depends on how stable solid Zr₅Co₂In₄ really is, for which only a predicted structure was used. The higher the heat at saturation, the less dissolves.", "With the Al on Co, relaxing moves the nearest atoms: 1 Co by 0.02 Å inwards; 6 Zr by 0.10 Å outwards on average. The Al ends 0.04 Å off the site, and as nearest neighbours has 1 Co at 2.42 Å, 6 Zr at 2.82 Å and 2 In at 2.90 Å. By the cell's stress and the host's bulk modulus, each atom of Al would swell the crystal by 6.0 Å³, or 35% of a mean atom's volume. The Al itself has next to no moment. The cell has a net moment of 0.64 μB.", "On In the Al would change the volume by −5.0 Å³, and has 4 Co at 2.86 Å, 8 Zr at 3.10 Å and 2 In at 3.32 Å. On Zr it would change the volume by −5.9 Å³, and has 6 Co at 2.61 Å and 4 In at 3.17 Å.", "No site between the atoms was calculated. Each cell was relaxed again after the Al had been pushed 0.3 Å off its place, so that no symmetry could hold it. That gained no more than 0.02 eV. A lower form may still have been missed. Zero-point motion and the entropy of vibrations are left out."]}, "run_times": {"this_property": ["Choice of a supercell: 2 s on 16 vCPUs (Intel Xeon).", "r²SCAN single point, 6 runs (spin-polarised): from 21 s (10 atoms, 882 k-points) to 6.6 min (60 atoms, 147 k-points) on 16 vCPUs, summing to 19 min.", "r²SCAN relaxation in a fixed cell, 9 runs (60 atoms, 16 k-points, spin-polarised): from 78 s (4 steps) to 4.8 min (5 steps) on 16 vCPUs, summing to 19 min.", "Together these used 10 vCPU-hours.", "Its runs, timed or not, include those on the perfect crystal, but not any shared ones behind its elements' energies and its competing phases."]}}